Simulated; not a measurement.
{"property": "adsorption energy", "adsorbate": "EtSH", "adsorbate_name": "ethanethiol", "adsorbate_formula": "C2H6S", "surface": "bare MgO(100)", "series": ["Adsorption of ethyl compounds, EtX, on bare MgO(100), changing the head group X", "Adsorption of EtSH on bare oxides, changing the oxide"], "definition": "The energy of the slab with one adsorbate, less those of the relaxed clean slab and the free adsorbate, so that a negative one means binding. It has no zero-point, thermal or spin–orbit term.", "method": "Plane-wave PAW DFT, with a dipole correction and Gaussian smearing of 0.01 eV, extrapolated to none. r²SCAN+rVV10 relaxed the slabs at a cutoff of 570 eV with the Γ point. rev-vdW-DF2, RPBE-D3, HSE06-D3 and ωB97M-V are self-consistent single points on those structures, at 510 eV (570 for ωB97M-V). D3 is the dftd3 library's, with zero damping for RPBE and Becke–Johnson damping for HSE06. The free adsorbate is in a box, at Γ, relaxed from a conformer that the learned potential OrbMol chose. The DFT code's cutoffs are the middle of a smooth edge, and its single points have its search for lower electronic states. The slab's runs have no spin, and that with the adsorbate was tested for a magnetic state.", "slab": "The slab was cut from the bulk crystal, with 3 planes, of which the lowest is held. Its back is bare and relaxed. Its cell has 48 Mg and 48 O, and one adsorbate on one side, which is 0.71 per nm².", "search": "The learned potential PET-MAD with D3 proposed poses from 80 starts and 48 further moves. DFT took a few steps in 10 trials, and went on to relax 4. The search was for the whole molecule, and didn't look for its reactions, whose products may lie much lower. Starts were put in contact, so a barrier may lie between the gas and a structure here.", "known_errors": "Against 25 measured energies of small molecules on bare MgO, TiO₂ and ZnO, r²SCAN+rVV10 passed our check. It missed them by 0.12 eV on average (20% of their mean), always binding too strongly, and changes between like cases by 0.08 eV (23%). The other methods' errors in the energies were 9% in rev-vdW-DF2, 17% in RPBE-D3, 24% in HSE06-D3 and 19% in ωB97M-V. None of those adsorbates had S, so this case counts as unchecked. In 76 adsorptions of molecules on silicon and, less often, its oxide and nitride, mostly weak ones, the mean differences from our values corrected to CCSD(T) were 8% (0.05 eV) for r²SCAN+rVV10, 10% for rev-vdW-DF2, 12% for ωB97M-V, 15% for RPBE-D3 and 17% for HSE06-D3. In 70 random cases, two searches that were at least as thorough as this one differed by over 0.05 eV in five (by up to 1.2 eV, or about 50%), and in a sixth only one of them found a minimum with the molecule whole. So a lower structure is missed in a few per cent or more. In 25 cases, 1.3 to 2 times the area moved the energy by 0.02 eV on average (1%), and 0.19 at most. In 27 cases on nine crystalline faces, a slab half as thick again moved it by 0.01 eV on average (1%) and 0.08 at most, but on rutile TiO₂(110) the thickness moved it by up to 0.3 eV (12%).", "adsorption_energy_eV": {"r²SCAN+rVV10": -0.54, "rev-vdW-DF2": -0.44, "RPBE-D3": -0.64, "HSE06-D3": -0.71, "ωB97M-V": -0.48}, "agreement": "The 5 functionals agree on the sign. They span 0.27 eV, or 50% of r²SCAN+rVV10's value.", "log10_of_the_desorption_rate_per_s": {"about": "Only an estimate, which takes the binding energy for the barrier. Its prefactor of 1e16 per second is assumed, and could be off by two or three powers of ten. Each 0.1 eV of error in the energy is about another, and r²SCAN+rVV10 mostly binds too strongly, so the true rate is probably higher, and may lie outside the range. A reaction may come first.", "150 °C": {"r²SCAN+rVV10": 10, "range_over_the_functionals": [8, 11]}, "300 °C": {"r²SCAN+rVV10": 11, "range_over_the_functionals": [10, 12]}}, "in_r²SCAN+rVV10": {"geometry": {"about": "A bond here is a distance within 0.4 Å of the sum of two covalent radii, or 0.3 Å with H, and a partial one within about 0.7 Å.", "binding": "Its S is near enough to the surface's Mg for a long or partial bond. It donates 1 hydrogen bond.", "bonds_to_the_surface": {"adsorbate S (which had bonds to 1 C and 1 H) to surface Mg (which had bonds to 5 O)": {"ang": [2.89], "bond_index_ICOBI": [0.09]}}, "hydrogen_bonds_ang": [{"adsorbate S–H···O": 1.93}], "height_of_its_lowest_S_over_the_outermost_Mg_and_O_ang": 2.87, "its_most_changed_bonds_free_and_adsorbed_ang": {"S–H": [[1.343, 1.373]]}, "angles_free_and_adsorbed_deg": {"at its bonded S": [[96.6], [95.0]]}, "largest_move_in_the_slab_but_for_H_ang": {"Mg": 0.08}, "shortest_distance_to_its_periodic_images_ang": 8.42}, "parts_of_the_energy_eV": {"straining_the_slab": 0.04, "straining_the_adsorbate": 0.02, "joining_the_two_in_those_shapes": -0.6}, "rVV10's_term_within_the_whole_eV": -0.23, "bader_charges_e": {"net_on_the_adsorbate's_atoms": -0.09, "at_its_closest_bonds_before_and_after": {"adsorbate S (which had bonds to 1 C and 1 H)": [0.0, -0.19], "surface Mg (which had bonds to 5 O)": [1.74, 1.75]}}, "dipole_of_the_free_adsorbate_debye": 1.72, "shift_of_the_vacuum_level_on_adsorption_eV": 0.04, "other_relaxed_structures": [{"binding": "Its S is bonded to 1 Mg of the surface.", "closest_bonds": ["adsorbate S (which had bonds to 1 C and 1 H) to surface Mg (which had bonds to 5 O), 2.79 Å"], "energy_from_the_same_zero_eV": -0.52}], "structure": {"about": "In Å, from the slab's nearest atom, with z along the outward normal.", "cell_ang": [[11.866, 0.0, 0.0], [0.0, 11.866, 0.0], [0.0, 0.0, 25.0]], "adsorbate": ["C 1.57 -1.25 3.49", "C 0.31 -2.06 3.23", "S -1.14 -1.02 2.83", "H 2.40 -1.91 3.74", "H 1.87 -0.68 2.60", "H 1.43 -0.54 4.30", "H 0.44 -2.76 2.41", "H 0.02 -2.62 4.12", "H -0.52 -0.32 1.83"], "nearest_atoms_of_the_slab": ["O 0.00 0.00 0.00", "Mg -1.52 -1.52 0.01", "O -0.01 -2.99 -0.02", "Mg -1.51 1.48 -0.07", "Mg 1.48 -1.51 -0.07", "O 2.95 -0.01 -0.02", "O -2.98 -0.01 -0.02", "Mg 1.47 -4.47 -0.07", "Mg 1.48 1.48 -0.06", "O 2.95 -2.98 -0.02", "Mg -1.50 -4.47 -0.06", "Mg 4.44 -1.50 -0.06", "O -0.02 2.95 -0.02"]}}, "orbital_levels_from_the_vacuum_eV": {"about": "A thin slab's edges differ from a thick crystal's, and may be those of either face. An empty level within 1.2 eV of the vacuum is left out.", "r²SCAN+rVV10": {"clean_slab_over_the_whole_zone": {"highest_filled": -5.45, "lowest_empty": -1.36}, "free_adsorbate": {"highest_filled": -5.78}, "with_the_adsorbate_on_the_mesh": {"highest_filled": -5.49, "lowest_empty": -1.37, "shares_of_those_on_the_adsorbate": [0.0, 0.07]}}, "HSE06": {"clean_slab_over_the_whole_zone": {"highest_filled": -6.1, "lowest_empty": -1.22}, "free_adsorbate": {"highest_filled": -6.4}, "with_the_adsorbate_on_the_mesh": {"highest_filled": -6.16, "lowest_empty": -1.23, "shares_of_those_on_the_adsorbate": [0.0, 0.08]}}}, "runs_below": "They are those on the slab with its adsorbate, and any that ran out of memory. The references' had like inputs, and are left out with their warnings. The first steps were stopped after six on purpose, which the DFT code can call a failure.", "run_times": ["search for poses with the learned potential PET-MAD-S 1.6.0 and D3 (105 atoms): 882 s on 16 vCPUs (AMD EPYC).", "r²SCAN+rVV10 first steps from several poses in the DFT code, 3 runs (105 atoms): 182 to 364 s each on 8 vCPUs (AMD EPYC).", "r²SCAN+rVV10 relaxation, 4 runs (105 atoms): 37 to 231 s each on 8 vCPUs (AMD EPYC).", "r²SCAN+rVV10 single point, 2 runs (105 atoms): 129 to 205 s each on 8 vCPUs (AMD EPYC).", "rev-vdW-DF2 and RPBE single points (105 atoms): 39 s on 8 vCPUs (AMD EPYC).", "HSE06 single point (105 atoms): 12 s on one H200.", "ωB97M-V single point (105 atoms): 21 s on one H200."]}